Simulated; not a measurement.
{"formula": "YOsPO", "space_group": "P4/nmm", "property": "band gap", "method": {"name": "HSE06, without phonons or spin–orbit coupling, but for the values that name the coupling", "program": "dft", "known_error": "In our tests HSE06 closed several narrow gaps, of up to 0.3 eV, and an optical one of 0.75 eV. A zero can also be false where the real crystal has a lower symmetry."}, "notes": ["The calculation keeps the crystal's symmetry, so it could miss a gap that needs orbitals or charges to order, or atoms to pair."], "values": {"band_gap_eV": 0.0, "band_gap_with_spin_orbit_eV": 0.0}, "structure": {"origin_choice": 2, "cell": {"a": 3.98, "c": 7.919}, "sites": [["Y", "2c", 0.25, 0.25, 0.367], ["Os", "2a", 0.75, 0.25, 0], ["P", "2c", 0.25, 0.25, 0.8464], ["O", "2b", 0.75, 0.25, 0.5]], "relaxed_in": "r²SCAN", "starting_structure": "a calculated one from the Open Quantum Materials Database"}, "ground_state": {"method": "r²SCAN", "program": "dft", "energy_above_hull_meV_per_atom": 14, "band_gap_eV": 0.0, "band_gap_with_spin_orbit_eV": 0.0, "magnetic_order": "none"}, "notes_on_the_results": {"notes": ["When HSE06 is made self-consistent with spin–orbit coupling, there is still no gap."]}, "run_times": {"this_property": ["HSE06 single point with band energies (8 atoms, 128 k-points, bands at 2 k-points): 27 s on 16 vCPUs (Intel Xeon).", "HSE06 single point (8 atoms, 128 k-points): 14 s on 16 vCPUs (Intel Xeon).", "r²SCAN+SOC single point with band energies (8 atoms, 216 k-points, with a search for the band edges over many further k-points): 9 s on 16 vCPUs (AMD EPYC).", "HSE06+SOC single point with band energies (8 atoms, 128 k-points, bands at 2 k-points): 2.7 min on 16 vCPUs (Intel Xeon).", "Together these used 57 vCPU-minutes."]}}